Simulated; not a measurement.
{"formula": "CuGa3As2Se2", "space_group": "P-4m2", "property": "surface energy and band edges", "of": {"face": "(0 0 1)", "termination": "half a plane of Cu, with Se at 1.35 Å beneath it as cut"}, "method": {"name": "r²SCAN on a slab, with HSE06 for the band edges that are marked so", "program": "dft", "known_error": "In our tests on ten faces, ionisation energies were on average 0.4 eV off in HSE06 and 0.8 in r²SCAN, and up to 1.1 and 1.7 too low (MgO), and seven faces' affinities 0.3 and 0.4 eV off on average, and up to 0.9 and 1.2; the surface energy is untested."}, "notes": ["The cut leaves half of one plane on each side, and a face that ends in a whole plane can have very different values.", "The cut breaks 12.6 Cu–Se (2.40 Å) bonds per nm², for the two new faces together.", "The slab is bare and stoichiometric. A learned potential (PET-OMat) chose its cut and starting positions, from which r²SCAN relaxed it, with its middle held. A reconstruction may have been missed.", "The remaining notes are on the crystal's structure and ground state.", "r²SCAN puts Cu's and Ag's filled d levels too high, so such a compound's gap is typically 0.6 to 1.1 eV too narrow, and can close."], "caution": "Some of these results are doubtful; see the notes after them.", "values": {"surface_energy_J_per_m2": 0.35, "ionisation_energy_eV": 4.77, "electron_affinity_eV": 4.47, "ionisation_energy_hse06_eV": 5.24, "electron_affinity_hse06_eV": 4.27, "gap_at_face_eV": 0.3, "tensile_surface_stress_averaged_over_directions_N_per_m": -0.1, "outer_atoms_move_out_from_slab_middle_A": {"Cu": -1.14}}, "structure": {"cell": {"a": 3.976, "c": 11.282}, "sites": [["Cu", "1a", 0, 0, 0], ["Ga", "1d", 0, 0, 0.5], ["Ga", "2f", 0.5, 0.5, 0.2484], ["As", "2g", 0, 0.5, 0.3737], ["Se", "2g", 0, 0.5, 0.8801]], "relaxed_in": "r²SCAN", "starting_structure": "a calculated one, made by putting other elements into a structure from the Materials Project or the Crystallography Open Database and relaxing it with the learned potential PET-OMat", "slab": {"atoms": 32, "thickness_A": 22.6, "surface_cell": {"a": 5.62, "b": 5.62, "gamma": 90.0}}}, "ground_state": {"method": "r²SCAN", "program": "dft", "energy_above_hull_meV_per_atom": 9, "magnetic_order": "none"}, "notes_on_the_results": {"notes": ["Relaxing moves Cu atoms by up to 1.1 Å, so the values are of a face that has rearranged, and may no longer end as it was cut."]}, "run_times": {"this_property": ["The learned potential PET-OMat, first guess at the structure, which DFT may not use (8 atoms): 17 s on 4 vCPUs (Intel Xeon).", "The learned potential PET-OMat, screening and relaxations of candidate slabs, 2 runs (at most 128 atoms): 28 s (1 face) and 4.5 min (14 faces) on 16 vCPUs (AMD EPYC).", "r²SCAN relaxation in a fixed cell (16 atoms, 16 k-points, cell with vacuum, 4 steps): 43 s on 4 vCPUs (Intel Xeon Platinum 8259CL).", "r²SCAN relaxation in a fixed cell, 3 runs (cell with vacuum): from 23 s (32 atoms, 16 k-points, 5 steps) to 2.4 min (72 atoms, 8 k-points, 5 steps) on 16 vCPUs (AMD EPYC), summing to 3.8 min.", "r²SCAN single point, 5 runs: from 15 s (16 atoms, 9 k-points, cell with vacuum) to 61 s (32 atoms, 25 k-points, cell with vacuum) on 4 vCPUs, summing to 2.6 min.", "r²SCAN single point, 3 runs (cell with vacuum): from 22 s (48 atoms, 6 k-points) to 1.7 min (72 atoms, 10 k-points) on 16 vCPUs (AMD EPYC), summing to 3.0 min.", "r²SCAN single point with band energies, 2 runs (cell with vacuum): 33 s (32 atoms, 25 k-points, bands at 17 k-points) and 3.9 min (72 atoms, 10 k-points, bands at 18 k-points) on 16 vCPUs (AMD EPYC).", "r²SCAN single point with band energies, 2 runs (8 atoms, bands at 1 k-point): 17 s (147 k-points) and 20 s (150 k-points) on 4 vCPUs (Intel Xeon).", "HSE06 single point with band energies, 2 runs (8 atoms, 147 k-points): 34 s (bands at 2 k-points) and 62 s (bands at 5 k-points) on 16 vCPUs (AMD EPYC).", "HSE06 single point, 2 runs: 30 s (8 atoms, 147 k-points) and 98 s (16 atoms, 9 k-points, cell with vacuum) on 16 vCPUs (AMD EPYC).", "HSE06 single point (48 atoms, 6 k-points, cell with vacuum): 27 min on 32 vCPUs (AMD EPYC).", "Together these used 20 vCPU-hours.", "These runs were for 2 cuts of its faces together."]}}